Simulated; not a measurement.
{"formula": "KPuSn2Br8", "space_group": "P2/m", "property": "effective masses", "method": {"name": "r²SCAN+rVV10 without spin–orbit coupling or phonons, as the bare bands' conductivity masses, averaged over each edge's carriers at 300 K", "program": "The DFT code and BoltzTraP2 26.3.1"}, "notes": ["A carrier's mass is the harmonic mean over directions.", "The distance to the next band is the least at one k-point, among the states within 0.1 eV of the edge.", "A density-of-states mass is that of one band with both spins which would hold as many carriers.", "The moments are held in their order, which a real crystal may have lost at 300 K. Another order, even of nearly the same energy, can halve or double a heavy mass.", "Values are capped at 50 mₑ. A heavier mass is only rough, and the interpolation's noise can make it far too light.", "In reality an actinide's 5f bands are much changed by spin–orbit coupling and by correlation, which are left out, so the figures for any edge that is made of them are only a rough guide.", "Coordinates of k are in the reciprocal axes of the conventional cell.", "The remaining notes are on the crystal's structure and ground state.", "A partly filled 5f shell has several states in r²SCAN, and a calculation can end in one that is up to 0.1 eV per atom above the lowest, with another gap and another ranking of the magnetic orders.", "r²SCAN puts the filled 5f levels of plutonium too high and the empty ones too low, so the real gap may be much wider than r²SCAN's, as it was by 1.5 to 2 eV in our tests of three dioxides.", "With spin–orbit coupling a gap in r²SCAN+rVV10 is usually too narrow, so it needn't be nearer the real one than the gap without.", "r²SCAN+rVV10 can choose the wrong magnetic order, or give one to a crystal that really has none."], "caution": "Some of these results are doubtful; see the notes after them.", "structure": {"cell": {"a": 6.787, "b": 8.885, "c": 7.091, "beta": 91.15}, "sites": [["K", "1a", 0, 0, 0], ["Pu", "1b", 0, 0.5, 0], ["Sn", "2l", 0.5, 0.2467, 0.5], ["Br", "2m", 0.2623, 0, 0.6279], ["Br", "2n", 0.2327, 0.5, 0.6614], ["Br", "4o", 0.2601, 0.2722, 0.1462]], "relaxed_in": "r²SCAN+rVV10", "starting_structure": "a calculated one from the Alexandria database"}, "values": {"electron_mass_mₑ": 11, "electron_masses_by_direction_mₑ": {"at 2° from [101]": 4.3, "at 4° from [10−1]": 28, "along b": "over 50"}, "electron_density_of_states_mass_mₑ": 7.4, "effective_density_of_conduction_states_at_300_K_per_cm3": 5e+20, "conduction_bottom_at": "zone-boundary point k = (0.5, 0.5, −0.5)", "distance_to_the_next_conduction_band_of_its_spin_eV": 0.0, "distance_to_the_conduction_bottom_of_the_other_spin_eV": 1.21, "hole_mass_mₑ": "over 50", "hole_masses_by_direction_mₑ": {"at 2° from c": "over 50", "at 2° from the normal to the bc plane": "over 50", "along b": "over 50"}, "hole_density_of_states_mass_mₑ": 16, "effective_density_of_valence_states_at_300_K_per_cm3": 1.5e+21, "valence_top_at": "zone-boundary point k = (0, 0.5, 0)", "distance_to_the_next_valence_band_of_its_spin_eV": 0.13, "distance_to_the_valence_top_of_the_other_spin_eV": 0.56}, "ground_state": {"method": "r²SCAN+rVV10", "program": "dft", "energy_above_hull_meV_per_atom": 69, "magnetic_order": "ferromagnetic", "kind_of_order_is_decided_in_this_method": false}, "notes_on_the_results": {"notes": ["Electrons, whose edge lies at the zone-boundary point k = (0.5, 0.5, −0.5): 4.29 mₑ at 2° from [101], 28.3 at 4° from [10−1] and 100 along b, with a harmonic mean of 10.8. Their density-of-states mass, that of one band with both spins which would hold as many carriers as all their valleys do, is 7.36 mₑ. At the edge's own wavevector, the next band of its spin lies 0.06 eV higher. Among the states within 0.1 eV of the edge, that vertical distance falls to zero. The other spin's edge lies about 1.21 eV higher.", "Holes, whose edge lies at the zone-boundary point k = (0, 0.5, 0): 160 mₑ at 2° from c, 380 at 2° from the normal to the bc plane and 1000 along b, with a harmonic mean of 300. Their density-of-states mass, that of one band with both spins which would hold as many carriers as all their valleys do, is 15.6 mₑ. At the edge's own wavevector, the next band of its spin lies 0.18 eV lower. Among the states within 0.1 eV of the edge, that vertical distance falls to about 0.13 eV. The other spin's edge lies about 0.56 eV lower.", "HSE06 puts the valence top at zone-boundary point k = (0, 0.5, 0.5), so the holes' masses may differ from these.", "The gap of these bands, 1.01 eV, is well under HSE06's, 2.73, so their edges may be other states than the real ones, or have other shapes.", "The remaining notes are on the crystal's structure and ground state.", "The ground state's moments on plutonium are the spins alone, without the orbital moments that spin–orbit coupling brings. The real moments on plutonium, and their order, may be quite different, or they may vanish.", "The magnetic order is undecided, since the lowest states are too close to rank with confidence."], "on_the_method": {"known_error": "We have no test on magnets or on bands as narrow as its electrons' and holes', whose masses depend strongly on the functional, and whose real carriers often hop as small polarons."}}, "run_times": {"this_property": ["r²SCAN+rVV10 single point with band energies, 5 runs (12 atoms, 120 k-points, spin-polarised): from 2.1 min (bands at 16 k-points) to 3.8 min (bands at 320 k-points) on 16 vCPUs (Intel Xeon), summing to 15 min.", "BoltzTraP2, band interpolation and Boltzmann transport (12 atoms, 6 bands, 266 irreducible k-points): 4 s on 4 vCPUs (AMD EPYC).", "Together these used 4.1 vCPU-hours."]}}